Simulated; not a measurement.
{"formula": "Ag5PS4Cl2", "space_group": "Amm2", "property": "large polarons", "method": {"name": "r²SCAN, by Fröhlich's model and Feynman's solution of it, from the band masses, the Born charges and the vibrations at Γ", "program": "dft", "known_error": "In our tests on six simple semiconductors and halides, the electrons' coupling lay within 20% of the value that follows from measurements in five (listed by Devreese, arXiv:cond-mat/0004497) and was half of it in CuCl (whose measured phonon we took from memory), and holes, edges of d or f bands and compounds of Pb, Bi or Po weren't tested."}, "notes": ["Masses are in electron masses, at the polar phonons' energy from each band edge, and α is the Fröhlich coupling. The model leaves out short-range forces, which can trap a carrier whatever its α.", "Here k is in the reciprocal vectors of the cell that is given.", "The remaining notes are on the crystal's structure and ground state.", "r²SCAN puts Cu's and Ag's filled d levels too high, so such a compound's gap is typically 0.6 to 1.1 eV too narrow, and can close."], "caution": "Some of these results are doubtful; see the notes after them.", "structure": {"cell": {"a": 7.419, "b": 11.22, "c": 6.211}, "sites": [["Ag", "2a", 0, 0, 0], ["Ag", "8f", 0.2803, 0.1945, 0.4562], ["P", "2b", 0.5, 0, 0.0547], ["S", "4c", 0.272, 0, 0.2467], ["S", "4e", 0.5, 0.1463, 0.8524], ["Cl", "4d", 0, 0.1698, 0.7053]], "relaxed_in": "r²SCAN", "starting_structure": "a measured one from the Crystallography Open Database"}, "values": {"electron_frohlich_coupling": null, "electron_polaron_binding_meV": null, "electron_polaron_mass_m_e": null, "hole_frohlich_coupling": null, "hole_polaron_binding_meV": null, "hole_polaron_mass_m_e": null, "mean_longitudinal_polar_phonon_meV": null}, "ground_state": {"method": "r²SCAN", "program": "dft", "energy_above_hull_meV_per_atom": 0, "magnetic_order": "none"}, "notes_on_the_results": {"notes": ["A polar vibration is so soft that the coupling depends on small errors in the forces. The lowest polar one lies at 22 cm⁻¹, and its kinetic energy is 92% Ag. Adding (2.5 meV)² to the square of each vibration's energy changes the coupling by more than our limit of 8%.", "ε∞ is 5.70 and ε₀ is 12.6, and 1/ε∞ − 1/ε₀, as a mean over directions, is 0.0941. The longitudinal polar modes that screen most lie between 3 and 64 meV. One mean stands for them only roughly. Of all this, only ε∞ counts as a value.", "Electrons, at Γ: the conductivity mass is 0.25, and α uses ⟨√m⟩² = 0.26. Summed over the polar modes, α is 1.73, and with a mean phonon of 13 meV the length √(ħ/2mω) is 33.5 Å. The polaron is bound by 23.4 meV, and its mass is 0.35. None of these numbers for the electrons counts as a value, since they rest on that soft vibration.", "Holes, at the zone-boundary point k = (0, 1, 0): the conductivity mass is 1.4, and α uses ⟨√m⟩² = 2.0. Summed over the polar modes, α is 4.82, and with a mean phonon of 13 meV the length √(ħ/2mω) is 12.0 Å. The polaron is bound by 68.8 meV, and its mass is 18. With the band's anisotropy, the coupling is taken to add to the polaron's mass as α = 6.82 would in a round band. By direction and band, the masses run from about 0.60 to 14 or more, so one mass stands for them only roughly. The polaron's mass is unsure, since at so strong a coupling it rises steeply with any error in α, and the carrier may trap itself. Another valley at the zone-boundary point k = (0, 0.5, 0.5), 0.13 eV further from the gap, is left out. None of these numbers for the holes counts as a value, since they rest on that soft vibration."]}, "run_times": {"this_property": ["r²SCAN DFPT Γ-point phonons, permittivity and Born charges with their ground state (12 atoms, 72 k-points, further k-points of its own for the field's response): 57 s on 16 vCPUs (AMD EPYC).", "r²SCAN DFPT Γ-point phonons with their ground state (12 atoms, 240 k-points): 95 s on 16 vCPUs (AMD EPYC).", "r²SCAN single point with band energies, 5 runs (12 atoms, 45 k-points): from 10 s (bands at 5 k-points) to 27 s (bands at 56 k-points) on 4 vCPUs (AMD EPYC), summing to 83 s.", "Together these used 46 vCPU-minutes."]}}